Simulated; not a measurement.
{"formula": "Na4CoPd3O8", "space_group": "C2/m", "property": "refractive index and optical absorption", "method": {"name": "r²SCAN+U by independent particles, moved to HSE06's gap, without excitons, local fields, phonons or spin–orbit coupling", "program": "dft", "known_error": "We have no test on magnets, and in our tests on 54 other crystals with direct gaps over 1.2 eV, it missed the refractive index measured below the gap by 3% on average."}, "notes": ["HSE06 can hold up moments and open a false gap in a compound that is really a metal, as many with one d electron or a mixed valence are.", "The onsets share the error of HSE06's gap. In our tests on 44 magnetic insulators of 3d metals, HSE06 missed the measured gap, mostly an edge of absorption, by 0.7 eV on average, and was usually too wide.", "Coordinates of k are in the reciprocal axes of the conventional cell.", "The remaining notes are on the crystal's structure and ground state.", "In our tests on oxides, the gap in r²SCAN with a U missed measured ones by 0.5 eV on average, and was about as often too wide as too narrow.", "r²SCAN+U can choose the wrong magnetic order, or give one to a crystal that really has none."], "caution": "Some of these results are doubtful; see the notes after them.", "values": {"refractive_index_at_long_wavelengths": 2.61, "electronic_permittivity": 6.93, "refractive_index_at_589_nm": 3.1, "refractive_index_at_589_nm_by_polarisation": {"at 31° from a": 2.45, "along b": 3.15, "at 57° from c": 3.71}, "birefringence_at_long_wavelengths": 0.767, "birefringence_at_589_nm": 1.254, "abbe_number": null, "onset_of_direct_absorption_at_1_per_μm_eV": 1.72, "onset_above_band_gap_eV": 0.17, "onset_of_direct_absorption_at_10_per_μm_eV": 2.12, "direct_absorption_at_589_nm_per_μm": 9.8, "efficiency_of_an_ideal_solar_cell_0.5_μm_thick_by_direct_absorption_percent": 24.8}, "structure": {"cell": {"a": 11.6, "b": 5.905, "c": 5.955, "beta": 116.06}, "sites": [["Na", "2a", 0, 0, 0], ["Na", "2b", 0, 0.5, 0], ["Na", "4f", 0.25, 0.25, 0.5], ["Co", "2c", 0, 0, 0.5], ["Pd", "2d", 0, 0.5, 0.5], ["Pd", "4e", 0.25, 0.25, 0], ["O", "4i", 0.1824, 0, 0.7431], ["O", "4i", 0.3098, 0, 0.2569], ["O", "8j", 0.0331, 0.2375, 0.3212]], "relaxed_in": "r²SCAN+U (U = 2.3 eV on Co)", "starting_structure": "a calculated one from the Alexandria database"}, "ground_state": {"method": "r²SCAN+U", "program": "dft", "energy_above_hull_meV_per_atom": 88, "magnetic_order": "ferromagnetic", "kind_of_order_is_decided_in_this_method": false}, "notes_on_the_results": {"notes": ["Every transition is moved up by 0.95 eV, which makes the least direct gap 1.70 eV, as in HSE06. The band gap in HSE06 is 1.55 eV, and without phonons nothing is absorbed between the two. The calculated cell is nearly 2 copies of a smaller one, whose bands it folds together, so the least direct gap here may be an indirect gap of that smaller cell.", "The transition across r²SCAN+U's least direct gap, at the zone-boundary point k = (1, 0, 0) in this cell's folded zone, is weak: its Kane energy 2|p|²/m is 0.64 eV, as a mean over polarisations. The first transition at that point whose mean Kane energy is 1 eV or more lies 0.97 eV higher.", "Some polarisation reaches 1 per μm at 1.70 eV, and at 2.12 eV all of them do, a spread of 0.42 eV. The first polarisation lies at 58° from a and the last at 31° from a, 89° apart.", "Up to 9 eV, the mean ε₂, smoothed by 0.1 eV, has peaks of 7.5 at 3.1 eV and 7.3 at 4.7 eV.", "Light of 589 nm lies above the direct gap, so the index there is the real part of a complex one, which we haven't tested and which can change fast with the wavelength. The mean index doesn't rise from 656 nm to 486, where it is 3.10 and 3.03, so it has no Abbe number.", "The mean indices, the absorption, its onsets and the efficiency are from n and k averaged over the three principal polarisations, whose permittivities are the eigenvalues of the complex tensor. The electronic permittivity is the mean of those eigenvalues in the static limit, and so needn't be the mean index squared. At 589 nm the three polarisations have indices of 2.45, 3.15 and 3.71, and coefficients 4πk/λ of 0.73, 2.6 and 26 per μm. The onsets that are given for single polarisations are for linear ones, which needn't be these. Where the polarisations differ much, a real film or powder can be far from their mean, depending on its grains' size and orientation.", "Sunlight (AM1.5G) offers 27.4 mA/cm² above the band gap of 1.55 eV, of which a film 500 nm thick on a mirror, with no reflection at its front, absorbs 21.7 by direct transitions. With only the radiative loss of a perfect absorber with that gap, a film's efficiency would be 24.8%. That is as uncertain as the absorption near the edge.", "The shift exceeds the gap that it corrects, so the strength of the absorption near the edge is uncertain. Where that absorption is strong, the index is uncertain too, even at long wavelengths. In a magnet one shift for all transitions is crude, and those within an ion's own shell, which colour many such crystals, are missing.", "The remaining notes are on the crystal's structure and ground state.", "The magnetic order is undecided, since the lowest states are too close to rank with confidence.", "The gap depends on the order: in r²SCAN+U and on the same k-points, another state, with opposed spins and no net moment, has a gap that is 0.18 eV wider."]}, "run_times": {"this_property": ["HSE06 single point with band energies (16 atoms, 48 k-points, bands at 5 k-points, spin-polarised): 58 s on 16 vCPUs (Intel Xeon).", "r²SCAN+U single point with independent-particle optics (16 atoms, 240 k-points, 141 bands, k·p interpolation between the k-points, spin-polarised): 1.9 min on 16 vCPUs (Intel Xeon).", "r²SCAN+U single point with independent-particle optics (16 atoms, 240 k-points, 1 k-point for the optics, 41 empty bands, spin-polarised): 54 s on 16 vCPUs (Intel Xeon).", "Together these used 60 vCPU-minutes."]}}